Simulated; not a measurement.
{"material": "amorphous SiO₂/largely crystalline HfO₂ with an oxide layer of 75% Ac and 25% Sr", "family": "dipole layers between amorphous silica and largely crystalline hafnia", "design": {"dopant": "Ac", "codopant": "Sr", "share": 25}, "added_cations_1e14_per_cm2": {"Ac": 5.44, "Sr": 1.81}, "method": "Learned potentials made this structure. NEP89 quenched the two films, and PET-MAD relaxed them, and then, with every mass set to 25 u, melted the middle of the stack at 5000 K, held it at 3200 K for 4.5 ps, cooled it to 1400 K in 9 ps and then to 100 K, and relaxed it. r²SCAN at 500 eV (PAW, Γ point, dipole correction) then relaxed it for up to 12 steps, towards 0.12 eV/Å. Atoms tagged 0 stayed where the potentials put them, and those tagged 2 moved as one body. The undoped stacks' and crystalline oxides' values were calculated beforehand in the DFT code, with the same PAW files. A threshold shift is the vacuum step of a blank, which is the same stack with a layer of HfO₂, less this stack's.", "check_against_measurements": "This method missed its check: for six elements, differences between mean shifts were 0.32 V off, where 0.25 was allowed and predicting no change gives 0.44. That supports a large change's direction, and not its size. The other quantities are unchecked. No measured shift was compared for Ac. Measured with Sr alone, in other stacks: the most negative of five caps of unknown dose (Kirsch et al., Applied Physics Letters, 2008), whose shifts were 0.25 to 0.6 V in size (Sivasubramani et al., VLSI Symposium 2007).", "limits": "There is no silicon channel, gate metal or fixed charge, and the layer was put at the interface by hand. The potentials have no explicit long-range electrostatics. PET-MAD's energies favour large dipoles more than r²SCAN's do, so it probably exaggerates differences between layers. The slab's free faces can set its gap. The melt's height is fixed by an assumed volume for each oxide, which the added thickness mostly repeats.", "note": "This is one small glass. Its step scatters from glass to glass by 0.6 to 1.2 V, depending on the layer, so only the mean of many is a prediction. A state's shares are as the DFT code divides it among the atoms, and another division would give other shares.", "zero_of_the_shifts": "The blank only adds HfO₂ to HfO₂, which should shift nothing, yet its vacuum step lies 0.26 ± 0.05 V from that of the stack with no layer, for an unknown cause. So the zero of these shifts is unsure by about that much, and those from the blank were mostly more negative than the measured ones.", "threshold_shift_of_all_cells_V": {"mean": -0.721, "standard_error": 0.079, "cells": 128, "mean_from_the_stack_with_no_layer": -0.456}, "r2SCAN": {"vacuum_step_hafnia_less_silica_eV": -0.816, "slab_gap_eV": 4.184, "highest_filled_state_shares": {"O": 0.95, "Si": 0.01, "Hf": 0.03, "Ac": 0.01, "Sr": 0.0}, "lowest_empty_state_shares": {"O": 0.41, "Si": 0.0, "Hf": 0.59, "Ac": 0.01, "Sr": 0.0}, "threshold_shift_V": -0.238, "largest_force_left_eV_per_angstrom": 0.072, "dopants": {"Ac": {"effective_coordination_number": 6.55, "oxygen_bond_angstrom": 2.577, "share_of_its_oxygens_on_Si": 0.42, "share_of_its_oxygens_on_Hf": 0.71}, "Sr": {"effective_coordination_number": 4.34, "oxygen_bond_angstrom": 2.558, "share_of_its_oxygens_on_Si": 0.7, "share_of_its_oxygens_on_Hf": 0.3}}, "Si_O_Si_bridges": 40, "oxygens_on_one_Si": 16, "O_O_bonds": 0}, "structure_from_the_learned_potentials": {"cell_angstrom": [10.5, 10.5, 30.0], "elements": "O Si O O O Si Si Si Si O O Si O O Si O O Si O O O Si O O O O O Si Si Si O O O O O Si O Si O Si O O O Si Si O O O Si Si O O Si O Si O O O O O O Si O O Si O O O O O O Si Hf O O Hf O Hf O Hf O O Hf O Hf O O O O O Hf Hf Hf O O Hf O O O Hf O Hf O Hf O O O O Hf Hf Hf Hf O Hf O O O Hf O O O O O Hf O Hf O O O O Hf O O O O Hf O O O O O Hf O O Ac O Ac Ac Ac Ac O Sr O O O O O O O Ac O O Sr", "tags": "0001011010000111101011011110001101000101110000011001111010000110010101112222112111222211111122212211222211112211122221122121221111122111212222111111111111111111111", "positions_angstrom": [[9.705, 2.914, 5.436], [5.353, 4.503, 6.847], [2.316, 9.972, 5.961], [5.589, 1.768, 12.304], [0.91, 6.389, 7.777], [8.785, 8.302, 12.208], [7.605, 2.619, 17.664], [0.956, 6.766, 6.178], [4.271, 8.228, 17.267], [6.154, 0.969, 8.043], [7.594, 1.298, 5.875], [10.492, 2.656, 8.587], [0.578, 3.699, 7.491], [4.187, 10.141, 12.393], [6.886, 2.75, 12.017], [1.831, 7.354, 10.195], [2.329, 8.355, 12.615], [9.18, 1.547, 6.213], [5.542, 10.108, 10.234], [6.654, 5.392, 6.468], [0.834, 5.14, 11.686], [1.365, 8.447, 11.359], [1.204, 1.643, 8.965], [9.702, 0.212, 10.081], [7.968, 1.733, 11.412], [6.88, 3.586, 13.396], [9.115, 5.939, 10.364], [7.882, 5.614, 7.473], [3.874, 9.891, 6.498], [2.011, 6.292, 8.963], [3.656, 5.566, 11.981], [6.341, 3.673, 10.792], [5.508, 2.968, 6.33], [2.652, 8.282, 17.34], [10.183, 0.298, 5.864], [0.75, 9.684, 6.427], [4.953, 0.424, 5.795], [7.899, 6.89, 9.813], [9.308, 1.839, 7.812], [2.426, 4.757, 11.361], [8.53, 9.906, 12.48], [2.482, 3.308, 12.154], [0.666, 5.363, 5.355], [6.073, 1.426, 6.477], [3.725, 6.947, 6.66], [9.153, 5.271, 6.629], [5.13, 4.514, 8.468], [2.338, 4.874, 9.695], [9.885, 4.666, 11.037], [10.303, 4.247, 6.17], [4.221, 5.457, 6.203], [10.072, 3.5, 9.905], [0.71, 0.113, 9.41], [6.395, 6.213, 10.114], [6.308, 4.658, 9.563], [3.804, 10.355, 8.062], [9.253, 4.005, 12.348], [2.442, 7.147, 5.724], [4.506, 8.368, 6.423], [0.769, 9.697, 8.06], [0.193, 8.203, 5.961], [4.848, 0.654, 11.387], [4.048, 1.207, 19.208], [7.91, 7.113, 8.124], [4.909, 0.551, 9.012], [10.332, 8.2, 11.736], [7.689, 4.542, 8.695], [4.203, 1.534, 10.113], [3.37, 6.848, 8.256], [4.945, 8.742, 15.923], [7.896, 8.148, 10.795], [9.14, 0.63, 11.566], [0.845, 6.625, 24.207], [0.836, 2.623, 22.639], [0.844, 5.148, 22.823], [4.343, 1.371, 24.219], [6.044, 2.997, 17.366], [9.66, 10.43, 19.13], [2.594, 5.475, 24.639], [0.661, 2.705, 20.443], [6.131, 1.446, 20.655], [6.154, 8.992, 20.921], [6.092, 4.035, 23.113], [6.094, 0.223, 24.645], [0.841, 1.368, 24.219], [7.84, 10.402, 22.825], [0.676, 9.028, 18.904], [2.563, 3.457, 20.919], [2.505, 9.071, 20.804], [5.623, 5.021, 15.708], [4.32, 1.728, 17.002], [4.484, 2.874, 20.428], [7.843, 6.624, 24.21], [4.339, 7.872, 22.631], [0.843, 10.403, 22.817], [9.388, 5.301, 18.449], [2.591, 2.665, 24.593], [7.838, 2.625, 22.633], [10.353, 1.271, 12.368], [6.048, 5.159, 17.641], [6.095, 7.914, 24.587], [7.842, 1.373, 24.217], [4.344, 10.399, 22.83], [2.593, 4.033, 23.117], [8.59, 2.818, 16.439], [4.509, 4.42, 19.086], [9.678, 0.17, 17.167], [1.627, 1.53, 14.377], [6.092, 9.286, 23.115], [9.592, 9.289, 23.103], [6.033, 10.465, 19.322], [0.749, 2.812, 13.137], [5.905, 0.383, 17.368], [4.343, 6.619, 24.214], [2.586, 7.917, 24.584], [9.585, 2.669, 24.595], [7.838, 7.874, 22.624], [0.832, 7.806, 20.502], [2.088, 6.403, 19.902], [9.594, 5.48, 24.637], [4.342, 5.148, 22.824], [9.539, 3.897, 21.003], [9.593, 7.92, 24.574], [2.49, 10.003, 18.801], [4.339, 2.621, 22.634], [2.591, 9.285, 23.109], [3.065, 3.316, 16.658], [9.59, 6.719, 19.844], [7.825, 9.279, 18.912], [1.123, 1.063, 19.218], [7.856, 7.865, 20.432], [9.594, 0.225, 24.635], [6.093, 5.473, 24.638], [9.516, 1.389, 20.591], [4.526, 9.056, 18.73], [7.849, 2.654, 20.582], [2.588, 0.223, 24.638], [6.742, 6.488, 19.562], [7.842, 5.152, 22.822], [0.845, 7.874, 22.62], [6.09, 2.666, 24.588], [9.591, 4.036, 23.118], [7.853, 3.847, 18.802], [9.577, 9.071, 20.96], [0.607, 2.092, 16.56], [7.893, 5.803, 17.103], [2.295, 5.415, 17.689], [4.494, 3.682, 14.102], [8.536, 5.027, 14.661], [3.077, 10.022, 14.477], [7.824, 1.4, 18.742], [7.548, 9.574, 16.293], [0.08, 5.808, 17.024], [2.716, 0.445, 16.979], [4.535, 1.481, 15.06], [1.596, 9.882, 10.557], [0.405, 3.779, 18.714], [4.645, 6.692, 17.713], [6.155, 3.912, 21.064], [4.472, 6.867, 20.41], [8.397, 7.316, 13.403], [0.146, 3.781, 14.739], [4.41, 7.756, 11.213]]}, "structure_after_r2SCAN": {"cell_angstrom": [10.5, 10.5, 30.0], "elements": "O Si O O O Si Si Si Si O O Si O O Si O O Si O O O Si O O O O O Si Si Si O O O O O Si O Si O Si O O O Si Si O O O Si Si O O Si O Si O O O O O O Si O O Si O O O O O O Si Hf O O Hf O Hf O Hf O O Hf O Hf O O O O O Hf Hf Hf O O Hf O O O Hf O Hf O Hf O O O O Hf Hf Hf Hf O Hf O O O Hf O O O O O Hf O Hf O O O O Hf O O O O Hf O O O O O Hf O O Ac O Ac Ac Ac Ac O Sr O O O O O O O Ac O O Sr", "tags": "0001011010000111101011011110001101000101110000011001111010000110010101112222112111222211111122212211222211112211122221122121221111122111212222111111111111111111111", "positions_angstrom": [[9.705, 2.914, 5.436], [5.353, 4.503, 6.847], [2.316, 9.972, 5.961], [5.657, 1.69, 12.268], [0.91, 6.389, 7.777], [8.699, 8.486, 12.131], [7.33, 2.886, 17.284], [0.956, 6.766, 6.178], [3.998, 8.428, 16.907], [6.154, 0.969, 8.043], [7.594, 1.298, 5.875], [10.492, 2.656, 8.587], [0.578, 3.699, 7.491], [4.12, 10.128, 12.337], [6.854, 2.775, 11.956], [1.72, 7.33, 10.167], [2.261, 8.287, 12.564], [9.18, 1.547, 6.213], [5.538, 10.096, 10.216], [6.654, 5.392, 6.468], [0.821, 5.115, 11.62], [1.295, 8.429, 11.322], [1.204, 1.643, 8.965], [9.646, 0.191, 9.949], [7.92, 1.859, 11.168], [6.857, 3.6, 13.328], [9.156, 6.045, 10.28], [7.882, 5.614, 7.473], [3.874, 9.891, 6.498], [2.011, 6.292, 8.963], [3.615, 5.606, 11.908], [6.193, 3.719, 10.794], [5.508, 2.968, 6.33], [2.388, 8.559, 16.769], [10.183, 0.298, 5.864], [0.75, 9.684, 6.427], [4.953, 0.424, 5.795], [7.894, 6.954, 9.79], [9.308, 1.839, 7.812], [2.42, 4.757, 11.282], [8.485, 10.094, 12.353], [2.481, 3.318, 12.057], [0.666, 5.363, 5.355], [6.073, 1.426, 6.477], [3.725, 6.947, 6.66], [9.153, 5.271, 6.629], [5.13, 4.514, 8.468], [2.338, 4.854, 9.632], [9.852, 4.738, 10.945], [10.303, 4.247, 6.17], [4.221, 5.457, 6.203], [10.056, 3.554, 9.846], [0.692, 0.116, 9.398], [6.419, 6.237, 10.117], [6.301, 4.686, 9.563], [3.804, 10.355, 8.062], [9.152, 4.122, 12.226], [2.442, 7.147, 5.724], [4.506, 8.368, 6.423], [0.769, 9.697, 8.06], [0.193, 8.203, 5.961], [4.839, 0.635, 11.376], [3.755, 1.415, 18.874], [7.91, 7.113, 8.124], [4.909, 0.551, 9.012], [10.256, 8.259, 11.74], [7.689, 4.542, 8.695], [4.202, 1.534, 10.104], [3.37, 6.848, 8.256], [4.806, 8.89, 15.621], [7.864, 8.253, 10.707], [9.087, 0.767, 11.379], [0.52, 6.89, 23.812], [0.511, 2.888, 22.244], [0.519, 5.413, 22.428], [4.018, 1.636, 23.825], [5.801, 3.241, 16.858], [9.336, 10.679, 18.762], [2.269, 5.739, 24.244], [0.354, 2.974, 20.058], [5.835, 1.706, 20.28], [5.835, 9.247, 20.555], [5.767, 4.299, 22.718], [5.77, 0.488, 24.251], [0.516, 1.633, 23.824], [7.516, 10.666, 22.43], [0.383, 9.282, 18.503], [2.25, 3.718, 20.554], [2.174, 9.333, 20.447], [5.441, 5.428, 15.354], [4.067, 1.941, 16.657], [4.164, 3.114, 20.043], [7.518, 6.889, 23.815], [4.014, 8.137, 22.237], [0.518, 10.668, 22.423], [9.094, 5.545, 18.131], [2.266, 2.93, 24.199], [7.513, 2.889, 22.239], [10.322, 1.467, 12.06], [5.761, 5.419, 17.277], [5.77, 8.179, 24.192], [7.517, 1.638, 23.823], [4.019, 10.664, 22.436], [2.268, 4.298, 22.723], [8.412, 3.159, 16.159], [4.204, 4.587, 18.667], [9.348, 0.397, 16.821], [1.329, 1.625, 14.186], [5.767, 9.551, 22.72], [9.267, 9.554, 22.709], [5.71, 10.699, 18.966], [0.648, 2.996, 12.966], [5.627, 0.594, 17.034], [4.018, 6.884, 23.82], [2.261, 8.182, 24.19], [9.26, 2.934, 24.201], [7.513, 8.139, 22.23], [0.512, 8.062, 20.094], [1.756, 6.701, 19.405], [9.269, 5.744, 24.242], [4.017, 5.413, 22.429], [9.218, 4.181, 20.604], [9.268, 8.184, 24.18], [2.189, 10.25, 18.455], [4.014, 2.885, 22.239], [2.266, 9.55, 22.715], [2.948, 3.588, 16.191], [9.269, 6.997, 19.494], [7.512, 9.529, 18.547], [0.829, 1.316, 18.887], [7.535, 8.126, 20.044], [9.269, 0.49, 24.24], [5.768, 5.738, 24.243], [9.196, 1.673, 20.202], [4.186, 9.264, 18.365], [7.524, 2.92, 20.187], [2.263, 0.487, 24.243], [6.409, 6.76, 19.202], [7.517, 5.416, 22.427], [0.52, 8.138, 22.226], [5.765, 2.93, 24.194], [9.266, 4.301, 22.724], [7.502, 4.115, 18.438], [9.266, 9.347, 20.576], [0.366, 2.294, 16.305], [7.609, 6.089, 16.83], [1.988, 5.649, 17.165], [4.416, 3.843, 13.907], [8.454, 5.266, 14.528], [2.755, 10.115, 14.35], [7.519, 1.671, 18.363], [7.235, 9.719, 15.896], [-0.296, 6.078, 16.657], [2.415, 0.721, 16.693], [4.269, 1.559, 14.774], [1.553, 9.871, 10.547], [0.14, 4.047, 18.345], [4.29, 6.894, 17.394], [5.822, 4.183, 20.681], [4.131, 7.066, 20.032], [8.195, 7.601, 13.35], [0.122, 4.042, 14.539], [4.441, 7.829, 11.384]]}, "run_times": ["melt and quench of 2 cells with the learned potential PET-MAD, 64 runs (163 atoms): 2,123 to 6,211 s each on 4 vCPUs (AMD EPYC, Intel Xeon).", "r²SCAN relaxation, 128 runs (163 atoms): 343 to 2,501 s each on 16 vCPUs (AMD EPYC, Intel Xeon).", "HSE06 single point, 4 runs (163 atoms): 776 to 2,224 s each on 16 vCPUs (AMD EPYC, Intel Xeon)."]}